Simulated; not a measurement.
{"formula": "VFe6Co", "space_group": "P4/mmm", "property": "magnetic ground state among collinear orders", "method": {"name": "r²SCAN", "program": "dft", "known_error": "On metals of V to Ni other than oxides and halides in our tests, it told rightly whether a magnet has a net moment or is an antiferromagnet in 82 of 96, made strong magnets' net moments 14% too large on average, and gave moments to 13 of 22 that have no magnetic order. Its competing phases and elements may have used any of our builds. Put on one zero, their energies agreed within 0.13 meV per atom in nine of ten, but about one magnetic run in fifty ended in another state."}, "notes": ["The moments are spins alone, and a site's is that within a sphere whose radius is about 0.4 of its atom's shortest bond.", "A label such as Fe1 counts that element's sites, in the structure's order.", "The polarisation is averaged over about 0.1 eV.", "Moments that are too large can reverse the polarisation's sign, as they do in iron.", "r²SCAN puts the magnetic metals Cr, Fe and Co too low in energy beside many of their compounds, so one that has been made can seem unstable, most of all where that element is among its competing phases.", "In our tests r²SCAN made most magnetic metals' net moments too large, a few by over half. A weak moment can be several times too large, and even a large one may not be real."], "caution": "Some of these results are doubtful; see the notes after them.", "values": {"magnetic_order": "ferrimagnetic", "kind_of_order_is_decided_in_this_method": true, "net_moment_μB_per_formula_unit": 15.06, "magnetisation_T": 1.87, "site_moments_μB": {"V": -1.73, "Fe1": 2.72, "Fe2": 2.53, "Fe3": 2.71, "Co": 1.98}, "spin_polarisation_at_fermi_level_percent": 0, "list_of_orders": [{"order": "the ground state's order (spins opposed in none of the Fe1–Fe3 pairs at 2.46 Å, all of the Fe3–V pairs at 2.50 Å and none of the Fe2–Fe3 pairs at 2.50 Å)", "energy_meV_per_magnetic_atom": 0}, {"order": "spins opposed in none of the Fe1–Fe3 pairs at 2.46 Å, all of the Fe3–V pairs at 2.50 Å and all of the Fe2–Fe3 pairs at 2.50 Å", "energy_meV_per_magnetic_atom": 184}, {"order": "spins opposed in all of the Fe1–Fe3 pairs at 2.46 Å, all of the Fe3–V pairs at 2.50 Å and none of the Fe2–Fe3 pairs at 2.50 Å", "energy_meV_per_magnetic_atom": 215}]}, "structure": {"cell": {"a": 4.038, "c": 5.769}, "sites": [["V", "1a", 0, 0, 0], ["Fe", "1b", 0, 0, 0.5], ["Fe", "1c", 0.5, 0.5, 0], ["Fe", "4i", 0, 0.5, 0.2551], ["Co", "1d", 0.5, 0.5, 0.5]], "relaxed_in": "r²SCAN", "starting_structure": "a calculated one from the Open Quantum Materials Database"}, "ground_state": {"method": "r²SCAN", "program": "dft", "energy_above_hull_meV_per_atom": 14}, "notes_on_the_results": {"notes": ["By their coarse meshes of k-points, the list's energies can be several meV off.", "Spins are parallel out to 2.46 Å, and opposed in all of the Fe3–V pairs at 2.50 Å and in none of the Fe3–Fe3 pairs at 2.83 Å.", "This is the lowest state found from 65 collinear starts. The list's distances and energies, per V or Fe or Co atom, are from rougher runs with fewer k-points, on the structure relaxed from parallel spins. Some spins of a parallel start turned over by themselves, so there is no relaxed parallel state to compare with. The list leaves out further states, from +273 up."]}}